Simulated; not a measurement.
{"formula": "LaH2", "space_group": "Fm-3m", "property": "relaxed structure and ground state", "method": {"name": "r²SCAN+rVV10", "program": "dft", "in_general": "The crystal is relaxed with density functional theory in a plane-wave PAW code, using r²SCAN+rVV10, with spin. That is r²SCAN, a meta-GGA functional, with the nonlocal rVV10 term for dispersion forces. DFT starts from a learned potential's guess (PET-MAD or PET-OMat) where that lies near the starting structure, and from the starting structure too where the guess goes far. A few collinear magnetic orders are tried wherever a moment survives, and the relaxation keeps the starting symmetry unless such an order lowers it. All this is at 0 K, for perfectly ordered crystals, without zero-point energy, spin–orbit coupling or a Hubbard U."}, "structure": {"cell": {"a": 5.647}, "sites": [["La", "4a", 0, 0, 0], ["H", "8c", 0.25, 0.25, 0.25]], "relaxed_in": "r²SCAN+rVV10", "starting_structure": "a measured one from the Crystallography Open Database", "before_relaxation": {"space_group": "Fm-3m", "cell": {"a": 5.658}, "sites": [["La", "4a", 0, 0, 0], ["H", "8c", 0.25, 0.25, 0.25]]}}, "values": {"volume_Å3_per_atom": 15.0, "density_g_per_cm3": 5.2, "formation_energy_eV_per_atom": -0.752, "cohesive_energy_eV_per_atom": 3.72, "band_gap_eV": 0.0, "magnetic_order": "none"}, "measured": ["Measured at an unlisted temperature: a = 5.658 Å (Zeitschrift für Physikalische Chemie (Frankfurt Am Main) 114, 45, 1979; COD 1538926). The relaxed volume is 0.6% smaller."], "notes_on_the_results": {"notes": ["Relaxed LaH₂: space group Fm-3m, 3 atoms in the primitive cell, 15.00 Å³ per atom, 5.20 g/cm³", "Neighbours: La has 8 H at 2.45 Å and 12 La at 3.99 Å [LaH₈ cube]. H has 4 La at 2.45 Å.", "Formation energy: −0.752 eV per atom, from double hcp La (space group P6_3/mmc) and H₂ molecules.", "Cohesive energy: 3.72 eV per atom, from free atoms. The elements' own are La 4.23, H 2.34. The calculated values leave out spin–orbit coupling.", "Magnetism: no moments. No lower state came from starting with parallel spins.", "Band gap (r²SCAN+rVV10): none, so it is a metal. The density of states at the Fermi level, averaged over about 0.1 eV, is 0.30 per eV per atom."]}, "run_times": {"this_calculation": ["r²SCAN+rVV10 single point, 4 runs (3 atoms): from 4 s (9×9×9 k-mesh, light settings) to 6 s (6×6×6 k-mesh, spin-polarised) on 4 vCPUs (Intel Xeon), summing to 20 s.", "r²SCAN+rVV10 relaxation, 2 runs (3 atoms, 5 steps): 6 s (9×9×9 k-mesh) and 9 s (17×17×17 k-mesh) on 4 vCPUs.", "r²SCAN+rVV10 single point with band energies (3 atoms, 1,024 k-points, bands at 177 k-points): 5 s on 4 vCPUs (Intel Xeon).", "Together these used 2.7 vCPU-minutes."]}}